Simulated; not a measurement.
{"formula": "C8H12O8Si", "space_group": "P-42_1c", "property": "band gap", "method": {"name": "HSE06, without phonons or spin–orbit coupling, but for the values that name the coupling", "program": "dft", "known_error": "In our tests on crystals of molecules or rare-gas atoms, HSE06's gap was 2 to 4.6 eV narrower than our G₀W₀'s and 3.8 narrower than one measured band gap, though 0.3 above one edge of absorption."}, "structure": {"cell": {"a": 7.034, "c": 11.098}, "sites": [["H", "8e", 0.0679, 0.2147, 0.3482], ["H", "8e", 0.087, 0.6521, 0.2501], ["H", "8e", 0.1211, 0.1531, 0.7003], ["Si", "2a", 0, 0, 0], ["C", "8e", 0.0782, 0.7492, 0.3264], ["C", "8e", 0.1716, 0.6761, 0.9343], ["O", "8e", 0.0849, 0.8433, 0.9048], ["O", "8e", 0.1224, 0.681, 0.5373]], "relaxed_in": "r²SCAN+rVV10", "starting_structure": "a measured one from the Crystallography Open Database"}, "values": {"band_gap_eV": 6.52, "gap_type": "direct", "valence_top_at": "M", "conduction_bottom_at": "M", "least_direct_gap_eV": 6.52, "band_gap_with_spin_orbit_eV": 6.52}, "ground_state": {"method": "r²SCAN+rVV10", "program": "dft", "energy_above_hull_meV_per_atom": 179, "band_gap_eV": 5.14, "magnetic_order": "none"}, "notes_on_the_results": {"notes": ["Spin–orbit coupling doesn't change the gap in r²SCAN on this structure, and so is taken not to change HSE06's.", "The remaining notes are on the crystal's structure and ground state.", "Its volume ends 8% smaller than in the measured structure from which it began. The calculation leaves out thermal and zero-point expansion."]}, "run_times": {"this_property": ["HSE06 single point with band energies (58 atoms, 18 k-points, bands at 4 k-points): 38 s on 16 vCPUs (AMD EPYC).", "r²SCAN single point (58 atoms, 16 k-points): 18 s on 4 vCPUs (Intel Xeon).", "r²SCAN single point (58 atoms, 72 k-points): 15 s on 16 vCPUs (AMD EPYC).", "r²SCAN single point with band energies, 3 runs (58 atoms, 16 k-points): from 11 s (bands at 14 k-points) to 20 s (bands at 34 k-points) on 16 vCPUs (AMD EPYC), summing to 43 s.", "r²SCAN+SOC single point with band energies (58 atoms, 16 k-points, with a search for the band edges over many further k-points): 1.8 min on 16 vCPUs (AMD EPYC).", "Together these used 55 vCPU-minutes.", "Of these, the runs added for a study of the band edges with spin–orbit coupling (methods run: r²SCAN, r²SCAN+SOC) used 45 vCPU-minutes.", "A calculation may also rest on runs that weren't added for it."]}}